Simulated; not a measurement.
{"formula": "Ca2Cu3Zn4Al", "space_group": "P-4m2", "property": "Bader charges", "method": {"name": "r²SCAN, with Bader's analysis of the density", "program": "our DFT code", "known_error": "In our tests on over 100 crystals, our DFT code's and VASP's mean charges of an element differed by 0.01 e in the median, and by about 0.3 e at most, in perchlorates, where our DFT code's match a calculation with all the electrons."}, "notes": ["Sites are numbered by element in the order of the structure's list, and are given only where an element's atoms differ by 0.05 e or more.", "A Bader charge is not an oxidation state: in a salt it's usually smaller, and in an alloy it also counts how the atoms share the space.", "Our own script averages the atoms' charges, and gives any maximum of the density on a bond between two like atoms of a non-metal or metalloid to those atoms.", "Electrons between the atoms, as in an electride, count as an atom's unless the density has a maximum there."], "values": {"mean_charges_e": {"Ca": 1.41, "Cu": -0.58, "Zn": -0.49, "Al": 0.9}, "charges_of_unlike_sites_e": {"Cu1": -0.49, "Cu2": -0.63, "Zn1": -0.11, "Zn2": -0.1, "Zn3": -0.87}, "mean_basin_volumes_Å3": {"Ca": 14.0, "Cu": 18.9, "Zn": 19.6, "Al": 13.8}}, "structure": {"cell": {"a": 4.097, "c": 10.54}, "sites": [["Ca", "2g", 0, 0.5, 0.2534], ["Cu", "1a", 0, 0, 0], ["Cu", "2g", 0, 0.5, 0.63], ["Zn", "1c", 0.5, 0.5, 0.5], ["Zn", "1d", 0, 0, 0.5], ["Zn", "2g", 0, 0.5, 0.8602], ["Al", "1b", 0.5, 0.5, 0]], "relaxed_in": "r²SCAN", "starting_structure": "a calculated one from the Alexandria database"}, "ground_state": {"method": "r²SCAN", "program": "our DFT code", "energy_above_hull_meV_per_atom": 86, "magnetic_order": "none"}, "run_times": {"this_property": ["Our DFT code, r²SCAN single point with Bader charges (10 atoms, 486 k-points): 67 s on 4 vCPUs (Intel Xeon)."]}}